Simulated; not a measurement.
{"formula": "K2HgSe2", "space_group": "C2/m", "property": "relaxed structure and formation energy", "method": {"name": "r²SCAN+rVV10", "program": "dft"}, "notes": ["The values with spin–orbit coupling rest on a further run, with no atom moved. All the others leave it out.", "The hull is built from a list of measured and predicted phases of these elements, in the same method. Most of those were relaxed by a learned potential and then loosely by DFT, which in a few left the potential's cell as it was.", "The formation energy is relative to bcc K, solid Hg and trigonal Se.", "The gap in r²SCAN+rVV10 is typically 20 to 30% too narrow, by our tests."], "structure": {"cell": {"a": 6.707, "b": 6.602, "c": 8.43, "beta": 106.36}, "sites": [["K", "4i", 0.282, 0, 0.6853], ["Hg", "2a", 0, 0, 0], ["Se", "4i", 0.2177, 0, 0.2835]], "relaxed_in": "r²SCAN+rVV10", "before_relaxation": {"source": "a calculated one from the Alexandria database", "space_group": "C2/m", "cell": {"a": 6.768, "b": 6.756, "c": 9.045, "beta": 109.68}, "sites": [["K", "4i", 0.315, 0, 0.6818], ["Hg", "2a", 0, 0, 0], ["Se", "4i", 0.1739, 0, 0.2865]]}}, "values": {"formation_energy_eV_per_atom": -0.974, "energy_above_hull_meV_per_atom": 22, "cohesive_energy_eV_per_atom": 2.57, "band_gap_eV": 2.01, "gap_is_direct": false, "least_direct_gap_eV": 2.13, "density_g_per_cm3": 4.05, "volume_Å3_per_atom": 35.82, "magnetic_order": "none", "formation_energy_with_spin_orbit_eV_per_atom": -0.982, "band_gap_with_spin_orbit_eV": 1.92, "least_direct_gap_with_spin_orbit_eV": 2.04, "dimensions_of_bonding": 3, "is_polar": false, "nearest_neighbours_Å": {"Hg–Se": 2.42, "K–Se": 3.29}, "neighbours": {"K": "5 Se (2 at 3.29, 2 at 3.31 and 1 at 3.43 Å) [KSe₅ square pyramid]", "Hg": "2 Se at 2.42 Å (180° apart)", "Se": "1 Hg at 2.42 Å and 5 K (2 at 3.29, 2 at 3.31 and 1 at 3.43 Å)"}, "shortest_distances_of_other_pairs_Å": {"K–Hg": 3.67}, "lowest_mixture_of_other_formulas": [{"formula": "K6HgSe4", "space_group": "P6_3mc", "share_of_atoms": 0.55, "formation_energy_eV_per_atom": -1.192, "structure_is_from": "the Materials Project"}, {"formula": "K2Hg3Se4", "space_group": "Pbcn", "share_of_atoms": 0.45, "formation_energy_eV_per_atom": -0.702, "structure_is_from": "the Materials Project"}], "energy_above_that_mixture_meV_per_atom": -3}, "notes_on_the_results": {"notes": ["DFT reaches this structure both by itself and after a learned potential has taken the relaxation's first steps. No distortion of lower symmetry was looked for, except any that an order of spins or orbitals brings, so the crystal may be unstable against one.", "The crystal lies 22 meV per atom above another structure of this formula, one from our own calculations in space group Pbam. That structure has a formation energy of −0.997 eV per atom and 31.8 Å³ per atom, and is listed with 10 atoms in its primitive cell. On its own mesh of k-points, that structure's gap is 2.0 eV in r²SCAN+rVV10.", "No moments survive from a start with parallel spins.", "The band gap is indirect, from the zone-boundary point k = (0, 0, 0.5) to Γ. The least direct gap lies at Γ. Here k is in the reciprocal axes of the conventional cell."], "on_the_method": {"known_error": "On compounds with a large volume per atom in our tests, it missed measured formation enthalpies by 0.06 eV per atom and volumes by 1.7% on average. Its competing phases and elements may have used any of our builds. Put on one zero, their energies agreed within 0.13 meV per atom in nine of ten, but about one magnetic run in fifty ended in another state."}}, "run_times": {"relaxation_and_ground_state": ["The learned potential PET-MAD, first guess at the structure, which DFT may not use (5 atoms): 10 s on 4 vCPUs (AMD EPYC).", "r²SCAN+rVV10 single point, 3 runs (5 atoms): from 4 s (30 k-points) to 11 s (48 k-points, spin-polarised) on 4 vCPUs (AMD EPYC), summing to 22 s.", "r²SCAN+rVV10 relaxation, 3 runs (5 atoms): from 6 s (30 k-points, 2 steps) to 19 s (48 k-points, 7 steps) on 4 vCPUs (AMD EPYC), summing to 40 s.", "r²SCAN+rVV10 relaxation (5 atoms, 243 k-points, 2 steps): 9 s on 16 vCPUs (AMD EPYC).", "r²SCAN+rVV10 single point with band energies, 2 runs (5 atoms, 48 k-points): 6 s (bands at 10 k-points) and 12 s (bands at 122 k-points) on 4 vCPUs (AMD EPYC).", "r²SCAN+rVV10+SOC single point with band energies (5 atoms, 30 k-points, bands at 12 k-points): 10 s on 4 vCPUs (AMD EPYC).", "Together these used 9.1 vCPU-minutes."]}}